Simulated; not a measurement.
{"formula": "Y2Cu2In3", "space_group": "C2/m", "property": "plasma frequency and Fermi velocity", "method": {"name": "r²SCAN", "program": "The DFT code and BoltzTraP2 26.3.1", "known_error": "In our tests on 28 metals, its plasma frequencies missed the measured ones by 13% in the median and were mostly too high, most of all in the magnets Fe and FeSn, at 1.7 and 2.6 times the measured."}, "notes": ["BoltzTraP2 interpolated the bands from 1024 irreducible k-points. The sums over the Fermi surface are at 300 K, without spin–orbit coupling. The plasma frequency is Drude's, unscreened. All electrons are taken to have one mean free path λ, which isn't calculated. Correlations that make electrons heavier are left out."], "values": {"plasma_frequency_eV": 3.73, "rms_fermi_velocity_1e5_m_per_s": 5.7, "resistivity_times_mean_free_path_1e-16_ohm_m2": 21.0, "lowest_plasma_frequency_eV": 3.1, "highest_plasma_frequency_eV": 4.02, "resistivity_times_mean_free_path_along_best_axis_1e-16_ohm_m2": 17.3, "resistivity_times_mean_free_path_along_worst_axis_1e-16_ohm_m2": 30.8}, "structure": {"cell": {"a": 10.661, "b": 4.25, "c": 7.308, "beta": 115.32}, "sites": [["Y", "4i", 0.3546, 0, 0.2081], ["Cu", "4i", 0.3504, 0, 0.7908], ["In", "2a", 0, 0, 0], ["In", "4i", 0.1244, 0, 0.446]], "relaxed_in": "r²SCAN", "starting_structure": "a calculated one from the Alexandria database"}, "ground_state": {"method": "r²SCAN", "program": "dft", "energy_above_hull_meV_per_atom": 64, "magnetic_order": "none"}, "notes_on_the_results": {"notes": ["The plasma frequency is 4.02 eV along b, 3.99 along a and 3.10 normal to the ab plane, with a root mean square of 3.73. On their own k-mesh, these sums have 0.35 states per eV and atom at the Fermi level.", "The resistivity times λ is 17.3 × 10⁻¹⁶ Ω m² along b, 19.1 at 2° from a and 30.8 at 2° from the normal to the ab plane, with a harmonic mean of 21.0."]}, "run_times": {"this_property": ["r²SCAN single point with band energies, 5 runs (7 atoms, 288 k-points): from 9 s (bands at 144 k-points) to 18 s (bands at 1,024 k-points) on 16 vCPUs (AMD EPYC), summing to 62 s.", "BoltzTraP2, band interpolation and Boltzmann transport, 3 runs (7 atoms, 6 bands): from 6 s (144 irreducible k-points) to 10 s (1,024 irreducible k-points) on 4 vCPUs (AMD EPYC), summing to 24 s.", "Together these used 18 vCPU-minutes."]}}